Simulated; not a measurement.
{"formula": "La4Al5Br2", "space_group": "Cmmm", "property": "relaxed structure and formation energy", "method": {"name": "r²SCAN", "program": "dft", "known_error": "On alloys and other crystals with few anions or none in our tests, it missed measured formation enthalpies by 0.05 eV per atom and volumes by 1.5% on average. Its competing phases and elements may have used any of our builds. Put on one zero, their energies agreed within 0.13 meV per atom in nine of ten, but about one magnetic run in fifty ended in another state."}, "notes": ["A learned potential took the relaxation's first steps, and DFT finished it. No distortion of lower symmetry was looked for, except any that an order of spins or orbitals brings, so the crystal may be unstable against one.", "The hull is built from a list of measured and predicted phases of these elements, in the same method. Most of those were relaxed by a learned potential and then loosely by DFT, which in a few left the potential's cell as it was.", "The states at the Fermi level are averaged over about 0.1 eV.", "A label such as La1 counts that element's sites, in the structure's order.", "The formation energy is relative to double hcp La, fcc Al and solid Br₂.", "Our list of phases has no other structure of this formula, so none was compared."], "values": {"formation_energy_eV_per_atom": -1.002, "energy_above_hull_meV_per_atom": 0, "cohesive_energy_eV_per_atom": 4.31, "band_gap_eV": 0.0, "states_at_fermi_level_per_eV_per_atom": 0.42, "unenhanced_sommerfeld_coefficient_mJ_per_K2_per_mol_of_atoms": 0.98, "density_g_per_cm3": 4.59, "volume_Å3_per_atom": 27.99, "magnetic_order": "none", "dimensions_of_bonding": 3, "is_polar": false, "nearest_neighbours_Å": {"Al–Al": 2.56, "La–Br": 3.16, "La–Al": 3.21}, "neighbours": {"La1": "2 Br at 3.18 Å and 8 Al (2 at 3.21, 2 at 3.34 and 4 at 3.44 Å)", "La2": "10 Al (4 at 3.30, 4 at 3.45 and 2 at 3.58 Å) and 1 Br at 3.31 Å", "La3": "3 Br (1 at 3.16 and 2 at 3.18 Å) and 6 Al at 3.21 to 3.47 Å", "Al1, Al2 and Al3": "3 Al at 2.56 to 2.58 Å and 6 La at 3.21 to 3.58 Å", "Br1": "4 La (2 at 3.16 and 2 at 3.18 Å)", "Br2": "5 La (4 at 3.18 and 1 at 3.31 Å) [BrLa₅ square pyramid]"}, "lowest_mixture_of_other_formulas": [{"formula": "La2Al2Br", "space_group": "R-3m", "share_of_atoms": 0.455, "formation_energy_eV_per_atom": -1.041, "structure_is_from": "our own calculations"}, {"formula": "LaAl2", "space_group": "Fd-3m", "share_of_atoms": 0.273, "formation_energy_eV_per_atom": -0.541, "structure_is_from": "the Materials Project"}, {"formula": "LaAlBr", "space_group": "R-3m", "share_of_atoms": 0.273, "formation_energy_eV_per_atom": -1.344, "structure_is_from": "Alexandria"}], "energy_above_that_mixture_meV_per_atom": -15}, "measured": ["Measured at an unlisted temperature: a = 16.115 Å, b = 17.206 Å and c = 4.328 Å (Zheng et al., Zeitschrift für anorganische und allgemeine Chemie 629, 2229, 2003; COD 1537038). The relaxed volume is 2.6% larger. In the measured cell, the relaxed fractional coordinates put every atom within 0.06 Å of its measured place.", "Measured: volume 27.27 Å³/atom (diffraction)."], "structure": {"cell": {"a": 16.288, "b": 17.314, "c": 4.366}, "sites": [["La", "4g", 0.2343, 0, 0], ["La", "4i", 0, 0.1352, 0], ["La", "8q", 0.1419, 0.3183, 0.5], ["Al", "4h", 0.0793, 0, 0.5], ["Al", "8p", 0.2138, 0.1844, 0], ["Al", "8q", 0.1517, 0.1323, 0.5], ["Br", "4h", 0.3767, 0, 0.5], ["Br", "4i", 0, 0.3266, 0]], "relaxed_in": "r²SCAN", "before_relaxation": {"source": "a measured one from the Crystallography Open Database", "space_group": "Cmmm", "cell": {"a": 16.115, "b": 17.206, "c": 4.328}, "sites": [["La", "4g", 0.2359, 0, 0], ["La", "4i", 0, 0.1375, 0], ["La", "8q", 0.1408, 0.3189, 0.5], ["Al", "4h", 0.0791, 0, 0.5], ["Al", "8p", 0.2125, 0.185, 0], ["Al", "8q", 0.1523, 0.1316, 0.5], ["Br", "4h", 0.3795, 0, 0.5], ["Br", "4i", 0, 0.33, 0]]}}, "notes_on_the_results": {"notes": ["Through its 2 Br, La1 shares corners with 6 La (La–Br–La 86 to 87°). Through its 1 Br, La2 shares corners with 4 La (La–Br–La 87°). Through its 3 Br, La3 shares an edge with 1 La, and corners with 9 La (La–Br–La 86 to 175°). That count leaves out Al.", "The relaxed crystal is itself among the listed phases, one from the Materials Project, and the Materials Project or the COD lists a sample in its space group.", "No lower state came from starting with parallel or opposed spins."]}, "run_times": {"relaxation_and_ground_state": ["r²SCAN single point, 3 runs (22 atoms): from 18 s (56 k-points, light settings) to 62 s (16 k-points, spin-polarised) on 4 vCPUs (AMD EPYC), summing to 1.7 min.", "r²SCAN single point, 11 runs: from 15 s (22 atoms, 56 k-points, spin-polarised, light settings) to 38 s (44 atoms, 32 k-points, spin-polarised, light settings) on 16 vCPUs (AMD EPYC), summing to 4.0 min.", "r²SCAN relaxation (22 atoms, 80 k-points, 5 steps): 18 s on 16 vCPUs (AMD EPYC).", "r²SCAN single point with band energies (22 atoms, 80 k-points, bands at 72 k-points): 31 s on 16 vCPUs (AMD EPYC).", "Together these used 84 vCPU-minutes."]}}